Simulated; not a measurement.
{"material": "Ge/Si₀.₈₄₃₇₅Ge₀.₁₅₆₂₅ on Ge(001)", "family": "junctions of silicon, germanium and tin", "design": {"substrate": "Ge", "face": "001", "first": "Ge", "second": "Si0.84375Ge0.15625"}, "junction": "Ge/Si₀.₈₄₃₇₅Ge₀.₁₅₆₂₅ on Ge(001)", "substrate": "Ge", "face": "001", "method": "VASP. Each layer is strained to the substrate's lattice and relaxed in r²SCAN+rVV10. Its band edges are HSE06's, plus the shift that spin–orbit coupling gives the valence edge in r²SCAN. A superlattice of the two, relaxed in r²SCAN, lines them up. An alloy's conduction edge is the centre of its lowest unfolded valley. Its valence edge comes from the centre of its cell's three top levels, split again by the standard three-band formula, with its parents' calculated splitting under this strain and the cell's own strength of spin–orbit coupling.", "check_against_measurements": {"summary": "Against 19 measured junctions on (001), the barrier for holes missed by 0.10 eV on average, which passed narrowly. Most were measured by only one laboratory each, 17 have pure silicon as one side, and only three differ in tin, by up to 10%. The four barriers for electrons all join silicon to alloys with at most 35% germanium, so those in germanium-rich or tin alloys are unchecked, as are junctions of germanium with its tin alloys, the (110) face and the gaps.", "properties": {"barrier for holes": {"bar": "met", "least_change_taken_as_resolved": "0.2 eV"}, "barrier for electrons": {"bar": "missed, with only four measured junctions against the six needed, though those were 0.05 eV off on average", "least_change_taken_as_resolved": "0.2 eV"}}}, "limits": "The atoms are at rest and the interfaces abrupt. Each layer is taken as coherent and uniform, whether or not it could be grown so. This method's gaps are mostly too small, by up to about 0.3 eV in cubic III–V compounds, 0.5 in cubic II–VI ones and 0.9 in ZnO, so it can close a narrow gap that is really open. Against the centre of the top levels in cells of 256 atoms, in r²SCAN without spin–orbit coupling, an alloy's valence edge was mostly within 0.04 eV, but up to 0.12 too low in alloys of very unlike anions, whose highest, partly localised level lay up to 0.18 above it. The small cell also mixes the valleys, so the conduction edge can lie 0.3 eV above the cell's lowest level, and is then uncertain by about 0.1.", "definition": "A barrier is the step in energy that a carrier meets in passing from the first layer into the second, as the mean of the superlattice's two interfaces. For electrons it is the second layer's conduction edge less the first's, and for holes the first layer's valence edge less the second's.", "barriers_eV": {"HSE06": {"electrons": -0.645, "holes": 0.347}, "HSE06 with spin–orbit coupling": {"electrons": -0.645, "holes": 0.44}}, "alignment_as_calculated": "of type II, with electrons in the second layer and holes in the first, whose edges lie 0.07 eV apart (within the method's error of touching)", "first_layer": {"material": "Ge", "cell": "four atoms", "unstrained_a_by_Vegards_law_A": 5.65, "mean_strain_in_plane_percent": 0.0, "strain_along_growth_axis_percent": 0.0, "mean_tensile_stress_in_plane_GPa": -0.0, "mean_bond_lengths_A": {"Ge–Ge": 2.447}, "band_gap_eV": {"HSE06": 0.812, "HSE06 with spin–orbit coupling": 0.716}, "HSE06_valleys_above_conduction_edge_eV": {"L": [-0.0, -0.0, 0.0, 0.0], "Γ": [0.09], "Δ": [0.24, 0.24, 0.24], "X": [0.44, 0.44, 0.44]}, "r2SCAN_splitting_of_top_two_valence_bands_eV": 0.0, "structure_before_relaxing": {"cell_A": [[3.995, 0.0, 0.0], [0.0, 3.995, 0.0], [0.0, 0.0, 5.65]], "symbols": ["Ge", "Ge", "Ge", "Ge"], "positions_A": [[0.0, 0.0, 0.706], [1.998, 0.0, 2.119], [1.998, 1.998, 3.531], [0.0, 1.998, 4.944]]}, "structure_after_relaxing": {"cell_A": [[3.995, 0.0, 0.0], [0.0, 3.995, 0.0], [0.0, 0.0, 5.65]], "symbols": ["Ge", "Ge", "Ge", "Ge"], "positions_A": [[0.0, 0.0, 0.706], [1.998, 0.0, 2.119], [1.998, 1.998, 3.531], [0.0, 1.998, 4.944]]}}, "second_layer": {"material": "Si0.84375Ge0.15625", "cell": "one special quasirandom structure of 32 atoms", "unstrained_a_by_Vegards_law_A": 5.466, "mean_strain_in_plane_percent": 3.37, "strain_along_growth_axis_percent": -2.73, "mean_tensile_stress_in_plane_GPa": 5.5, "mean_bond_lengths_A": {"Ge–Ge": 2.47, "Si–Ge": 2.423, "Si–Si": 2.388}, "band_gap_eV": {"HSE06": 0.514, "HSE06 with spin–orbit coupling": 0.51}, "HSE06_valleys_above_conduction_edge_eV": {"Δ": [0.56, 0.55, 0.0], "X": [0.63, 0.63, 0.18], "L": [0.92, 0.93, 0.93, 0.93], "Γ": [2.27]}, "splitting_of_top_two_valence_bands_from_its_parents_under_this_strain_eV": 0.402, "small_cells_own_highest_level_above_the_valence_edge_eV": -0.009, "structure_before_relaxing": {"cell_A": [[7.99, 0.0, 0.0], [0.0, 7.99, 0.0], [0.0, 0.0, 10.597]], "symbols": ["Si", "Si", "Si", "Si", "Si", "Si", "Si", "Si", "Si", "Si", "Si", "Ge", "Si", "Si", "Si", "Ge", "Ge", "Si", "Si", "Si", "Si", "Si", "Si", "Si", "Si", "Ge", "Si", "Si", "Si", "Si", "Si", "Ge"], "positions_A": [[0.0, 0.0, 0.662], [1.998, 0.0, 1.987], [1.998, 1.998, 3.312], [0.0, 1.998, 4.636], [0.0, 0.0, 5.961], [1.998, 0.0, 7.285], [1.998, 1.998, 8.61], [0.0, 1.998, 9.935], [0.0, 3.995, 0.662], [1.998, 3.995, 1.987], [1.998, 5.993, 3.312], [0.0, 5.993, 4.636], [0.0, 3.995, 5.961], [1.998, 3.995, 7.285], [1.998, 5.993, 8.61], [0.0, 5.993, 9.935], [3.995, 0.0, 0.662], [5.993, 0.0, 1.987], [5.993, 1.998, 3.312], [3.995, 1.998, 4.636], [3.995, 0.0, 5.961], [5.993, 0.0, 7.285], [5.993, 1.998, 8.61], [3.995, 1.998, 9.935], [3.995, 3.995, 0.662], [5.993, 3.995, 1.987], [5.993, 5.993, 3.312], [3.995, 5.993, 4.636], [3.995, 3.995, 5.961], [5.993, 3.995, 7.285], [5.993, 5.993, 8.61], [3.995, 5.993, 9.935]]}, "structure_after_relaxing": {"cell_A": [[7.99, 0.0, 0.0], [0.0, 7.99, 0.0], [0.0, 0.0, 10.633]], "symbols": ["Si", "Si", "Si", "Si", "Si", "Si", "Si", "Si", "Si", "Si", "Si", "Ge", "Si", "Si", "Si", "Ge", "Ge", "Si", "Si", "Si", "Si", "Si", "Si", "Si", "Si", "Ge", "Si", "Si", "Si", "Si", "Si", "Ge"], "positions_A": [[0.001, 0.026, 0.687], [1.976, 0.011, 2.02], [1.994, 1.999, 3.339], [0.003, 1.997, 4.665], [0.003, 0.029, 6.003], [2.001, 0.011, 7.306], [1.998, 1.999, 8.635], [0.004, 1.995, 9.966], [0.025, 3.97, 0.665], [2.001, 3.983, 1.998], [2.019, 5.99, 3.306], [0.003, 5.994, 4.662], [-0.0, 3.967, 5.996], [1.997, 3.985, 7.298], [1.993, 5.993, 8.587], [0.004, 5.996, 9.964], [3.995, 0.03, 0.68], [6.014, 0.011, 2.021], [5.996, 1.975, 3.36], [3.992, 1.993, 4.658], [3.992, 0.004, 5.982], [5.989, 0.011, 7.307], [5.993, 2.003, 8.641], [3.991, 2.02, 9.943], [3.97, 3.965, 0.657], [5.989, 3.983, 1.998], [5.972, 6.014, 3.327], [3.992, 5.997, 4.654], [3.996, 3.992, 5.974], [5.993, 3.985, 7.3], [5.997, 5.989, 8.594], [3.991, 5.969, 9.939]]}}, "superlattice_before_relaxing": {"cell_A": [[7.99, 0.0, 0.0], [0.0, 7.99, 0.0], [0.0, 0.0, 32.9]], "symbols": ["Ge", "Ge", "Ge", "Ge", "Ge", "Ge", "Ge", "Ge", "Ge", "Ge", "Ge", "Ge", "Ge", "Ge", "Ge", "Ge", "Ge", "Ge", "Ge", "Ge", "Ge", "Ge", "Ge", "Ge", "Ge", "Ge", "Ge", "Ge", "Ge", "Ge", "Ge", "Ge", "Ge", "Ge", "Ge", "Ge", "Ge", "Ge", "Ge", "Ge", "Ge", "Ge", "Ge", "Ge", "Ge", "Ge", "Ge", "Ge", "Si", "Si", "Si", "Si", "Si", "Si", "Si", "Si", "Si", "Si", "Si", "Ge", "Si", "Si", "Si", "Ge", "Ge", "Si", "Si", "Si", "Si", "Si", "Si", "Si", "Si", "Ge", "Si", "Si", "Si", "Si", "Si", "Ge", "Si", "Si", "Si", "Si", "Si", "Si", "Si", "Ge", "Ge", "Si", "Si", "Si", "Si", "Ge", "Si", "Si"], "positions_A": [[7.99, 7.99, 0.706], [1.998, 7.99, 2.119], [1.998, 1.998, 3.531], [7.99, 1.998, 4.944], [7.99, 7.99, 6.356], [1.998, 7.99, 7.769], [1.998, 1.998, 9.181], [7.99, 1.998, 10.594], [7.99, 7.99, 12.006], [1.998, 7.99, 13.419], [1.998, 1.998, 14.831], [7.99, 1.998, 16.244], [7.99, 3.995, 0.706], [1.998, 3.995, 2.119], [1.998, 5.993, 3.531], [7.99, 5.993, 4.944], [7.99, 3.995, 6.356], [1.998, 3.995, 7.769], [1.998, 5.993, 9.181], [7.99, 5.993, 10.594], [7.99, 3.995, 12.006], [1.998, 3.995, 13.419], [1.998, 5.993, 14.831], [7.99, 5.993, 16.244], [3.995, 7.99, 0.706], [5.993, 7.99, 2.119], [5.993, 1.998, 3.531], [3.995, 1.998, 4.944], [3.995, 7.99, 6.356], [5.993, 7.99, 7.769], [5.993, 1.998, 9.181], [3.995, 1.998, 10.594], [3.995, 7.99, 12.006], [5.993, 7.99, 13.419], [5.993, 1.998, 14.831], [3.995, 1.998, 16.244], [3.995, 3.995, 0.706], [5.993, 3.995, 2.119], [5.993, 5.993, 3.531], [3.995, 5.993, 4.944], [3.995, 3.995, 6.356], [5.993, 3.995, 7.769], [5.993, 5.993, 9.181], [3.995, 5.993, 10.594], [3.995, 3.995, 12.006], [5.993, 3.995, 13.419], [5.993, 5.993, 14.831], [3.995, 5.993, 16.244], [0.001, 0.026, 17.637], [1.976, 0.011, 18.97], [1.994, 1.999, 20.289], [0.003, 1.997, 21.615], [0.003, 0.029, 22.953], [2.001, 0.011, 24.256], [1.998, 1.999, 25.585], [0.004, 1.995, 26.916], [0.025, 3.97, 17.615], [2.001, 3.983, 18.948], [2.019, 5.99, 20.256], [0.003, 5.994, 21.612], [7.99, 3.967, 22.946], [1.997, 3.985, 24.248], [1.993, 5.993, 25.537], [0.004, 5.996, 26.914], [3.995, 0.03, 17.63], [6.014, 0.011, 18.971], [5.996, 1.975, 20.31], [3.992, 1.993, 21.608], [3.992, 0.004, 22.932], [5.989, 0.011, 24.257], [5.993, 2.003, 25.591], [3.991, 2.02, 26.893], [3.97, 3.965, 17.607], [5.989, 3.983, 18.948], [5.972, 6.014, 20.277], [3.992, 5.997, 21.604], [3.996, 3.992, 22.924], [5.993, 3.985, 24.25], [5.997, 5.989, 25.544], [3.991, 5.969, 26.889], [0.001, 0.026, 28.27], [1.976, 0.011, 29.603], [1.994, 1.999, 30.923], [0.003, 1.997, 32.248], [0.025, 3.97, 28.248], [2.001, 3.983, 29.581], [2.019, 5.99, 30.889], [0.003, 5.994, 32.245], [3.995, 0.03, 28.264], [6.014, 0.011, 29.604], [5.996, 1.975, 30.943], [3.992, 1.993, 32.241], [3.97, 3.965, 28.241], [5.989, 3.983, 29.581], [5.972, 6.014, 30.91], [3.992, 5.997, 32.238]]}, "superlattice_after_relaxing": {"cell_A": [[7.99, 0.0, 0.0], [0.0, 7.99, 0.0], [0.0, 0.0, 32.9]], "symbols": ["Ge", "Ge", "Ge", "Ge", "Ge", "Ge", "Ge", "Ge", "Ge", "Ge", "Ge", "Ge", "Ge", "Ge", "Ge", "Ge", "Ge", "Ge", "Ge", "Ge", "Ge", "Ge", "Ge", "Ge", "Ge", "Ge", "Ge", "Ge", "Ge", "Ge", "Ge", "Ge", "Ge", "Ge", "Ge", "Ge", "Ge", "Ge", "Ge", "Ge", "Ge", "Ge", "Ge", "Ge", "Ge", "Ge", "Ge", "Ge", "Si", "Si", "Si", "Si", "Si", "Si", "Si", "Si", "Si", "Si", "Si", "Ge", "Si", "Si", "Si", "Ge", "Ge", "Si", "Si", "Si", "Si", "Si", "Si", "Si", "Si", "Ge", "Si", "Si", "Si", "Si", "Si", "Ge", "Si", "Si", "Si", "Si", "Si", "Si", "Si", "Ge", "Ge", "Si", "Si", "Si", "Si", "Ge", "Si", "Si"], "positions_A": [[7.996, 8.013, 0.715], [2.003, 7.993, 2.124], [2.003, 1.999, 3.533], [7.99, 1.998, 4.941], [7.99, 7.99, 6.355], [1.997, 7.99, 7.771], [1.998, 1.997, 9.185], [7.989, 1.997, 10.597], [7.989, 7.991, 12.012], [1.996, 7.989, 13.423], [1.99, 1.996, 14.832], [7.995, 1.994, 16.273], [7.99, 3.972, 0.715], [2.005, 3.993, 2.117], [1.999, 5.991, 3.529], [7.99, 5.992, 4.94], [7.99, 3.996, 6.356], [1.997, 3.996, 7.771], [1.998, 5.993, 9.185], [7.989, 5.994, 10.597], [7.99, 3.995, 12.008], [1.993, 3.997, 13.424], [1.992, 5.994, 14.838], [7.995, 5.996, 16.272], [3.99, 7.988, 0.689], [5.987, 7.993, 2.115], [5.988, 1.997, 3.531], [3.996, 1.998, 4.949], [3.995, 7.989, 6.359], [5.993, 7.99, 7.771], [5.992, 1.998, 9.183], [3.996, 1.998, 10.599], [3.997, 7.991, 12.015], [5.995, 7.989, 13.432], [6.0, 2.002, 14.841], [3.99, 2.02, 16.238], [3.995, 3.997, 0.681], [5.985, 3.993, 2.116], [5.991, 5.993, 3.526], [3.996, 5.993, 4.944], [3.996, 3.997, 6.359], [5.993, 3.996, 7.771], [5.992, 5.993, 9.184], [3.996, 5.993, 10.6], [3.995, 3.995, 12.016], [5.998, 3.997, 13.426], [5.998, 5.989, 14.847], [3.99, 5.973, 16.248], [0.001, 0.002, 17.646], [1.975, 0.003, 18.975], [1.995, 2.0, 20.287], [0.003, 1.997, 21.613], [0.004, 0.03, 22.953], [2.001, 0.011, 24.253], [1.998, 1.998, 25.581], [0.004, 1.995, 26.91], [0.025, 3.993, 17.623], [2.001, 3.99, 18.951], [2.019, 5.99, 20.267], [0.003, 5.993, 21.618], [7.99, 3.965, 22.945], [1.997, 3.985, 24.246], [1.993, 5.993, 25.533], [0.004, 5.996, 26.909], [3.994, 0.008, 17.639], [6.016, 0.004, 18.977], [5.996, 1.976, 20.307], [3.992, 1.993, 21.606], [3.992, 0.006, 22.931], [5.989, 0.011, 24.254], [5.993, 2.002, 25.587], [3.991, 2.02, 26.887], [3.969, 3.988, 17.614], [5.989, 3.99, 18.951], [5.971, 6.013, 20.287], [3.992, 5.997, 21.61], [3.996, 3.99, 22.924], [5.994, 3.985, 24.247], [5.998, 5.989, 25.539], [3.991, 5.969, 26.883], [0.001, 0.027, 28.263], [1.976, 0.012, 29.594], [1.994, 2.0, 30.916], [0.004, 1.998, 32.237], [0.025, 3.969, 28.241], [2.001, 3.981, 29.572], [2.021, 5.989, 30.874], [0.004, 5.991, 32.221], [3.995, 0.031, 28.256], [6.015, 0.012, 29.596], [5.996, 1.975, 30.939], [3.991, 1.992, 32.228], [3.97, 3.965, 28.233], [5.989, 3.981, 29.573], [5.97, 6.013, 30.896], [3.991, 5.998, 32.214]]}, "run_times": ["r²SCAN+rVV10 relaxation of a strained layer in VASP, 2 runs (4 to 32 atoms): 76 to 645 s each on 16 vCPUs (Intel Xeon).", "r²SCAN and HSE06 levels of a strained layer in VASP, 2 runs (4 to 32 atoms): 237 to 730 s each on 16 vCPUs (AMD EPYC, Intel Xeon).", "r²SCAN levels of a strained layer, without and with spin–orbit coupling, in VASP, 2 runs (4 to 32 atoms): 44 to 420 s each on 16 vCPUs (AMD EPYC).", "r²SCAN relaxation of the superlattice in VASP (96 atoms): 577 s on 60 vCPUs (AMD EPYC)."]}